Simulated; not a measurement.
{"formula": "TlInCr2O8", "space_group": "C2/m", "property": "refractive index and optical absorption", "method": {"name": "r²SCAN by independent particles, moved to HSE06's gap, without excitons, local fields, phonons or spin–orbit coupling", "program": "dft", "known_error": "In our tests on 54 crystals with direct gaps over 1.2 eV, it missed the refractive index measured below the gap by 3% on average, while Abbe numbers were about a quarter too high, and absorption near the edge was often only half the measured."}, "notes": ["If p, d or f levels of Tl form a band edge, spin–orbit coupling mixes them, which can brighten a weak or forbidden transition, though not one that parity forbids, and can shrink the spread between polarisations.", "The chromate ion also absorbs light below this gap, by an excitation within the ion, so the gap is no edge of absorption. The onsets and the Abbe number are then too high, and the index too low.", "The onsets share the error of HSE06's gap. We have no test on chromates, and in our tests on 35 oxides of other early transition metals with wide gaps, HSE06 lay 1.0 eV above the measured edge of absorption on average.", "Coordinates of k are in the reciprocal axes of the conventional cell.", "The remaining notes are on the crystal's structure and ground state.", "In a chromate or an alkali metal's vanadate, the gap in r²SCAN can be too wide, as four were by 15 to 23% in our tests."], "structure": {"cell": {"a": 8.807, "b": 5.675, "c": 7.948, "beta": 95.35}, "sites": [["Tl", "2a", 0, 0, 0], ["In", "2c", 0, 0, 0.5], ["Cr", "4i", 0.3793, 0, 0.7101], ["O", "4i", 0.2417, 0, 0.5569], ["O", "4i", 0.3158, 0, 0.8917], ["O", "8j", 0.0148, 0.2586, 0.306]], "relaxed_in": "r²SCAN", "starting_structure": "a calculated one, made by putting other elements into a structure from the Materials Project or the Crystallography Open Database and relaxing it with the learned potential PET-OMat"}, "values": {"refractive_index_at_long_wavelengths": 2.07, "electronic_permittivity": 4.29, "refractive_index_at_589_nm": 2.17, "refractive_index_at_589_nm_by_polarisation": {"nearly perpendicular to the bc plane": 2.11, "along b": 2.19, "at 5° from c": 2.21}, "birefringence_at_long_wavelengths": 0.088, "birefringence_at_589_nm": 0.095, "abbe_number": 14, "onset_of_direct_absorption_at_1_per_μm_eV": 3.54, "onset_above_band_gap_eV": 0.12, "onset_of_direct_absorption_at_10_per_μm_eV": 3.77, "direct_absorption_at_589_nm_per_μm": 0, "efficiency_of_an_ideal_solar_cell_0.5_μm_thick_by_direct_absorption_percent": 1.0}, "ground_state": {"method": "r²SCAN", "program": "dft", "energy_above_hull_meV_per_atom": 0, "magnetic_order": "none"}, "notes_on_the_results": {"notes": ["Every transition is moved up by 0.87 eV, which makes the least direct gap 3.54 eV, as in HSE06. The band gap in HSE06 is 3.41 eV, and without phonons nothing is absorbed between the two.", "The transition across r²SCAN's least direct gap, at a point near k = (0.01, 0.66, 0.5), is weak: its Kane energy 2|p|²/m is 0.22 eV, as a mean over polarisations. The first transition at that point whose mean Kane energy is 1 eV or more lies 2.79 eV higher.", "Some polarisation reaches 1 per μm at 3.54 eV, and at 3.78 eV all of them do, a spread of 0.24 eV. The first polarisation lies at 17° from a and the last at 32° from c, 80° apart.", "Up to 11 eV, the mean ε₂, smoothed by 0.1 eV, has peaks of 5.4 at 4.4 eV, 4.9 at 6.3 eV, 5.7 at 8.0 eV and 4.3 at 9.4 eV."]}, "run_times": {"this_property": ["HSE06 single point with band energies (12 atoms, 48 k-points, bands at 6 k-points): 19 s on 16 vCPUs (AMD EPYC).", "r²SCAN single point with independent-particle optics (12 atoms, 96 k-points, 48-point k-mesh for the optics, 102 bands, k·p interpolation between the k-points): 41 s on 4 vCPUs (AMD EPYC).", "r²SCAN single point with independent-particle optics (12 atoms, 96 k-points, 1 k-point for the optics, 31 empty bands): 17 s on 4 vCPUs (AMD EPYC).", "Together these used 8.9 vCPU-minutes."]}}